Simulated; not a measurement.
{"formula": "KAl3Ge2O9", "space_group": "P6_3/mmc", "property": "relaxed structure and formation energy", "method": {"name": "r²SCAN", "program": "dft", "known_error": "On oxides and halides in our tests, it missed measured formation enthalpies by 0.07 eV per atom and volumes by 1% on average. Its competing phases and elements may have used any of our builds. Put on one zero, their energies agreed within 0.13 meV per atom in nine of ten, but about one magnetic run in fifty ended in another state."}, "notes": ["A learned potential took the relaxation's first steps, and DFT finished it. No distortion of lower symmetry was looked for, except any that an order of spins or orbitals brings, so the crystal may be unstable against one.", "The hull is built from a list of measured and predicted phases of these elements, in the same method. Most of those were relaxed by a learned potential and then loosely by DFT, which in a few left the potential's cell as it was.", "A label such as O1 counts that element's sites, in the structure's order.", "The formation energy is relative to bcc K, fcc Al, diamond Ge and O₂ molecules.", "Our list of phases has no other structure of this formula, so none was compared.", "The gap in r²SCAN is typically 20 to 30% too narrow, by our tests."], "values": {"formation_energy_eV_per_atom": -2.63, "energy_above_hull_meV_per_atom": 0, "cohesive_energy_eV_per_atom": 5.63, "band_gap_eV": 4.65, "gap_is_direct": false, "least_direct_gap_eV": 4.94, "density_g_per_cm3": 3.62, "volume_Å3_per_atom": 12.51, "magnetic_order": "none", "dimensions_of_bonding": 3, "is_polar": false, "nearest_neighbours_Å": {"Ge–O": 1.75, "Al–O": 1.83, "K–O": 2.8}, "neighbours": {"K": "9 O (6 at 2.80 and 3 at 3.25 Å)", "Al": "6 O (2 at 1.83 and 4 at 1.96 Å) [AlO₆ octahedron, angles 83 to 97°]", "Ge": "4 O at 1.75 Å [GeO₄ tetrahedron]", "O1": "2 Ge at 1.75 Å (180° apart) and 3 K at 3.25 Å", "O2": "3 Al at 1.83 Å", "O3": "1 Ge at 1.75 Å, 2 Al at 1.96 Å and 1 K at 2.80 Å"}, "shortest_distances_of_other_pairs_Å": {"Al–Al": 2.82, "Al–Ge": 3.27, "Ge–Ge": 3.33, "K–Ge": 3.69, "K–Al": 3.78}, "lowest_mixture_of_other_formulas": [{"formula": "Al2GeO5", "space_group": "P-1", "share_of_atoms": 0.533, "formation_energy_eV_per_atom": -2.762, "structure_is_by_analogy": true}, {"formula": "KAlGeO4", "space_group": "P6_3", "share_of_atoms": 0.467, "formation_energy_eV_per_atom": -2.477, "structure_is_from": "the Materials Project"}], "energy_above_that_mixture_meV_per_atom": -1}, "structure": {"cell": {"a": 5.635, "c": 13.649}, "sites": [["K", "2c", "1/3", "2/3", 0.25], ["Al", "6g", 0.5, 0, 0], ["Ge", "4e", 0, 0, 0.1221], ["O", "2b", 0, 0, 0.25], ["O", "4f", "1/3", "2/3", 0.5609], ["O", "12k", 0.1699, 0.3398, 0.0812]], "relaxed_in": "r²SCAN", "before_relaxation": {"source": "a guess, made by putting other elements into another crystal's structure, and relaxing or resizing it with learned potentials", "space_group": "P6_3/mmc", "cell": {"a": 5.642, "c": 13.658}, "sites": [["K", "2c", "1/3", "2/3", 0.25], ["Al", "6g", 0.5, 0, 0], ["Ge", "4e", 0, 0, 0.1221], ["O", "2b", 0, 0, 0.25], ["O", "4f", "1/3", "2/3", 0.5606], ["O", "12k", 0.1698, 0.3396, 0.0814]]}}, "notes_on_the_results": {"notes": ["Through its 6 O, Al shares edges with 4 Al, and corners with 4 Ge. Through its 4 O, Ge shares corners with 6 Al and 1 Ge (Ge–O–Ge 180°). That count leaves out K.", "The relaxed crystal is itself among the listed phases, one built by analogy with a form of KGe₂V₃O₉.", "No moments survive from a start with parallel spins.", "The band gap is indirect, from H to Γ. The least direct gap lies at Γ."]}, "run_times": {"relaxation_and_ground_state": ["The learned potential PET-MAD, first guess at the structure, which DFT may not use (30 atoms): 14 s on 4 vCPUs (AMD EPYC).", "r²SCAN single point, 2 runs (30 atoms): 27 s (147 k-points) and 33 s (32 k-points, spin-polarised) on 4 vCPUs (Intel Xeon).", "r²SCAN relaxation (30 atoms, 32 k-points, 5 steps): 13 s on 16 vCPUs (Intel Xeon).", "r²SCAN single point with band energies, 2 runs (30 atoms, 32 k-points): 8 s (bands at 25 k-points) and 13 s (bands at 39 k-points) on 16 vCPUs (Intel Xeon).", "Together these used 14 vCPU-minutes."]}}